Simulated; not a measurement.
{"formula": "Li8N2Se", "space_group": "I4_1md", "property": "orbital make-up of the electronic states", "method": {"name": "r²SCAN, with Löwdin's projections of the states", "program": "our DFT code", "known_error": "In our tests on 61 crystals, our DFT code and VASP agreed within 0.05 eV on a centre and 1 point on a share nine times in ten, but another choice of orbitals often changes a share by 10 to 60% of itself, and typically moves a centre by 0.1 eV, or by 0.3 for an early metal's d and 0.7 for a metal's p."}, "notes": ["Our DFT code projects the states on free atoms' orbitals, made orthogonal by Löwdin's method, and our own script averages over energy, so counts and shares are approximate.", "A shell's centre is the mean energy of the middle 80% of its filled states, over all its element's atoms, and its marks are the means around their 10% and 90% points. Its count includes its share of the bonds, so a formally empty shell has one too.", "What a shell has below the lowest energy that is counted, as in the 2s bands of N, O and F, is left out, so its count can be short.", "Energies are from the valence-band top, and states are counted down to −12 eV. A shell may have gaps between its marks, so its centre is a mean and needn't be a level. Weight in a distant band can pull a mark far out, and the centre too.", "The shares of the highest filled and the lowest empty state are means over any states that are degenerate with them. Those within 0.3 eV can differ, since a flatter band nearby can outweigh that state.", "These states are calculated without spin–orbit coupling, which would split Se 4p.", "The remaining notes are on the crystal's structure and ground state.", "The gap in r²SCAN is typically 20 to 30% too narrow, by our tests."], "caution": "Some of these results are doubtful; see the notes after them.", "structure": {"cell": {"a": 7.02, "c": 9.897}, "sites": [["Li", "4a", 0, 0, 0], ["Li", "4a", 0, 0, 0.4229], ["Li", "8b", 0, 0.1533, 0.1935], ["Li", "16c", 0.1881, 0.2353, 0.5584], ["N", "8b", 0, 0.2685, 0.3841], ["Se", "4a", 0, 0, 0.7349]], "relaxed_in": "r²SCAN", "starting_structure": "a calculated one from the Materials Project"}, "values": {"filled_shells": {"N 2p": {"electrons_per_atom": 5.0, "centre_eV": -0.98, "lower_mark_eV": -1.9, "upper_mark_eV": -0.1}, "Se 4p": {"electrons_per_atom": 5.3, "centre_eV": -2.8, "lower_mark_eV": -3.6, "upper_mark_eV": -1.2}}, "shares_within_0.3_eV_of_the_valence_band_top_percent": {"N 2p": 90, "Se 4p": 3, "the rest": 8}, "shares_within_0.3_eV_of_the_conduction_band_bottom_percent": {"N 2p": 4, "Se 4p": 2, "the rest": 94}, "shares_of_the_highest_filled_state_percent": {"N 2p": 86, "Se 4p": 9, "the rest": 6}, "shares_of_the_lowest_empty_state_percent": {"N 2p": 1, "the rest": 99}}, "ground_state": {"method": "r²SCAN", "program": "our DFT code", "energy_above_hull_meV_per_atom": 0, "magnetic_order": "none"}, "notes_on_the_results": {"notes": ["The rest of the states lies in shells that aren't named, such as most elements' outer s, or in no orbital, as between the atoms. At the conduction-band bottom it is so large that the named shells are a poor description. Most metals' empty p shells aren't projected on, so their neighbours' counts and shares take in part of that weight."]}, "run_times": {"this_property": ["Our DFT code, r²SCAN single point with density of states (22 atoms, 5×5×5 k-mesh, 11×11×11 k-mesh for the density of states): 21 s on 16 vCPUs (AMD EPYC)."]}}